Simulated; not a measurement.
{"formula": "Ce2Rh2Tl", "space_group": "P4/mbm", "property": "plasma frequency and Fermi velocity", "method": {"name": "r²SCAN", "program": "The DFT code and BoltzTraP2 26.3.1", "known_error": "In our tests on 28 metals, its plasma frequencies missed the measured ones by 13% in the median and were mostly too high, most of all in the magnets Fe and FeSn, at 1.7 and 2.6 times the measured."}, "notes": ["BoltzTraP2 interpolated the bands from 10006 irreducible k-points. The sums over the Fermi surface are at 300 K, without spin–orbit coupling. The plasma frequency is Drude's, unscreened. All electrons are taken to have one mean free path λ, which isn't calculated. Correlations that make electrons heavier are left out.", "These are the figures of the magnetic order that is given, and can change much with that order.", "Where Ce's 4f states lie at the Fermi level, their correlation can make the real velocity and plasma frequency far lower.", "The remaining notes are on the crystal's structure and ground state.", "r²SCAN leaves the 4f electron of trivalent Ce at the Fermi level, which can make an insulator a metal. A partly filled 4f shell has several states in r²SCAN, and a calculation can end in one that is up to 0.1 eV per atom above the lowest."], "caution": "The crystal's structure or ground state is in some doubt; see the notes after the results.", "values": {"plasma_frequency_eV": 2.17, "rms_fermi_velocity_1e5_m_per_s": 1.76, "resistivity_times_mean_free_path_1e-16_ohm_m2": 21.0, "lowest_plasma_frequency_eV": 2.13, "highest_plasma_frequency_eV": 2.25, "resistivity_times_mean_free_path_along_best_axis_1e-16_ohm_m2": 20.8, "resistivity_times_mean_free_path_along_worst_axis_1e-16_ohm_m2": 21.4}, "structure": {"cell": {"a": 7.706, "c": 3.664}, "sites": [["Ce", "4g", 0.1718, 0.6718, 0], ["Rh", "4h", 0.3655, 0.8655, 0.5], ["Tl", "2b", 0, 0, 0.5]], "relaxed_in": "r²SCAN", "starting_structure": "a calculated one from the Alexandria database"}, "ground_state": {"method": "r²SCAN", "program": "dft", "energy_above_hull_meV_per_atom": 0, "magnetic_order": "antiferromagnetic", "kind_of_order_is_decided_in_this_method": false}, "notes_on_the_results": {"notes": ["The plasma frequency is 2.13 eV in the ab plane and 2.25 along c, with a root mean square of 2.17. On their own k-mesh, these sums have 1.27 states per eV and atom at the Fermi level.", "The resistivity times λ is 20.8 × 10⁻¹⁶ Ω m² in the ab plane and 21.4 along c, with a harmonic mean of 21.0.", "The remaining notes are on the crystal's structure and ground state.", "The magnetic order is undecided, since the lowest states are too close to rank with confidence. DFT often gives a metal weak moments that the real one lacks, so this one's may not be real.", "Spin–orbit coupling takes the ground state's largest spin moment from 0.27 to 0.12 μB."]}, "run_times": {"this_property": ["r²SCAN single point with band energies, 71 runs (20 atoms, 224 k-points, spin-polarised): from 24 s (bands at 30 k-points) to 2.7 min (bands at 278 k-points) on 16 vCPUs, summing to 94 min.", "BoltzTraP2, band interpolation and Boltzmann transport, 5 runs (20 atoms): from 6 s (56 bands, 30 irreducible k-points) to 20 s (58 bands, 1,296 irreducible k-points) on 4 vCPUs, summing to 47 s.", "BoltzTraP2, band interpolation and Boltzmann transport, 2 runs (20 atoms, 58 bands): 62 s (3,577 irreducible k-points) and 7.0 min (10,006 irreducible k-points) on 32 vCPUs.", "Together these used 29 vCPU-hours."]}}